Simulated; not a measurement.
{"formula": "K2Mn3(HPO3)4", "space_group": "R-3m", "property": "relaxed structure and formation energy", "method": {"name": "r²SCAN+U (U = 1.7 eV on Mn)", "program": "dft", "known_error": "On oxides and halides with a U in our tests, it missed measured formation enthalpies by 0.03 eV per atom and volumes by 1% on average. Its competing phases and elements may have used any of our builds. Put on one zero, their energies agreed within 0.13 meV per atom in nine of ten, but about one magnetic run in fifty ended in another state."}, "notes": ["A learned potential took the relaxation's first steps, and DFT finished it. No distortion of lower symmetry was looked for, except any that an order of spins or orbitals brings, so the crystal may be unstable against one.", "The hull is built from a list of measured and predicted phases of these elements, in the same method. Most of those were relaxed by a learned potential and then loosely by DFT, which in a few left the potential's cell as it was.", "The energies of the metals with a U, and of O₂, F₂ and Cl₂, each have a shift that is fitted to measured formation enthalpies.", "A label such as Mn1 counts that element's sites, in the structure's order.", "The formation energy is relative to bcc K, Mn's fitted energy, H₂ molecules, black P (measured enthalpies usually start from red P or else from white P, which lies higher) and O₂'s fitted energy.", "Our list of phases has no other structure of this formula, so none was compared.", "Its gap is called direct or indirect in the zone of the magnetic cell, which is twice as large as the crystal's primitive cell and folds its bands.", "In our tests on oxides of divalent Mn or Ni, the gap in r²SCAN with a U was mostly too narrow, by up to 1.8 eV.", "r²SCAN+U can choose the wrong magnetic order, or give one to a crystal that really has none."], "structure": {"cell": {"a": 5.452, "c": 35.162}, "sites": [["K", "6c", 0, 0, 0.1868], ["Mn", "3a", 0, 0, 0], ["Mn", "6c", 0, 0, 0.0847], ["H", "6c", 0, 0, 0.3438], ["H", "6c", 0, 0, 0.4019], ["P", "6c", 0, 0, 0.304], ["P", "6c", 0, 0, 0.4417], ["O", "18h", 0.1547, 0.8453, 0.5455], ["O", "18h", 0.1564, 0.8436, 0.7077]], "relaxed_in": "r²SCAN+U (U = 1.7 eV on Mn)", "before_relaxation": {"source": "a measured one from the Crystallography Open Database", "space_group": "R-3m", "cell": {"a": 5.449, "c": 35.432}, "sites": [["K", "6c", 0, 0, 0.1862], ["Mn", "3a", 0, 0, 0], ["Mn", "6c", 0, 0, 0.0847], ["H", "6c", 0, 0, 0.341], ["H", "6c", 0, 0, 0.4013], ["P", "6c", 0, 0, 0.3038], ["P", "6c", 0, 0, 0.4413], ["O", "18h", 0.1542, 0.8458, 0.546], ["O", "18h", 0.1564, 0.8436, 0.7077]]}}, "values": {"formation_energy_eV_per_atom": -2.034, "energy_above_hull_meV_per_atom": 0, "band_gap_eV": 4.76, "gap_is_direct": true, "least_direct_gap_eV": 4.76, "density_g_per_cm3": 3.1, "volume_Å3_per_atom": 12.07, "magnetic_order": "antiferromagnetic", "kind_of_order_is_decided_in_this_method": true, "net_moment_μB_per_formula_unit": 0.0, "dimensions_of_bonding": 3, "is_polar": false, "nearest_neighbours_Å": {"H–P": 1.4, "P–O": 1.53, "Mn–O": 2.12, "K–O": 2.86}, "neighbours": {"K": "9 O (3 at 2.86 and 6 at 2.87 Å)", "Mn1 and Mn2": "6 O at 2.12 to 2.27 Å [MnO₆ octahedron, angles 79 to 98°]", "H1 and H2": "1 P at 1.40 Å", "P1 and P2": "1 H at 1.40 Å and 3 O at 1.53 Å", "O1": "1 P at 1.53 Å, 1 Mn at 2.12 Å (P–O–Mn 126°) and 3 K (1 at 2.86 and 2 at 2.87 Å)", "O2": "1 P at 1.53 Å and 2 Mn at 2.21 and 2.27 Å"}, "shortest_distances_of_other_pairs_Å": {"Mn–Mn": 2.98, "K–K": 3.45, "K–Mn": 3.59}, "lowest_mixture_of_other_formulas": [{"formula": "KMn4(PO4)3", "space_group": "Pnnm", "share_of_atoms": 0.432, "formation_energy_eV_per_atom": -2.458, "structure_is_from": "the Materials Project"}, {"formula": "K2MnP2O7", "space_group": "P2_1/c", "share_of_atoms": 0.346, "formation_energy_eV_per_atom": -2.533, "structure_is_from": "the Materials Project"}, {"formula": "PH3", "space_group": "Pnma", "share_of_atoms": 0.128, "formation_energy_eV_per_atom": -0.032, "structure_is_from": "our own calculations"}, {"formula": "H2", "share_of_atoms": 0.064}, {"formula": "KMn6(P3O10)(P2O7)2", "space_group": "P2_1/m", "share_of_atoms": 0.03, "formation_energy_eV_per_atom": -2.481, "structure_is_from": "the Materials Project"}], "energy_above_that_mixture_meV_per_atom": -16}, "measured": ["Measured at an unlisted temperature: a = 5.449 Å and c = 35.432 Å (Hamchaoui et al., Acta Crystallographica C, 2009; COD 2017179). The relaxed volume is 0.7% smaller. In the measured cell, the relaxed fractional coordinates put every atom within 0.10 Å of its measured place.", "Measured: volume 12.15 Å³/atom (293 K, diffraction)."], "notes_on_the_results": {"notes": ["Through its 6 O, Mn1 shares faces with 2 Mn, and corners with 6 P. Through its 6 O, Mn2 shares a face with 1 Mn, and corners with 6 P. Through its 1 H and 3 O, P1 shares corners with 6 Mn. Through its 1 H and 3 O, P2 shares corners with 3 Mn. That count leaves out K.", "The relaxed crystal is itself among the listed phases, and the Materials Project or the COD lists a sample in its space group.", "Occupations of the d shells' natural orbitals, out of 1 for each spin, with U = 1.7 eV on Mn: Mn1, majority 1.00 × 2, 0.99 × 3 and minority 0.08 × 2, 0.02 × 3; Mn2, majority 1.00 × 2, 0.99 × 3 and minority 0.08 × 2, 0.03, 0.02 × 2."]}, "run_times": {"relaxation_and_ground_state": ["r²SCAN+U single point, 6 runs (25 atoms, spin-polarised): from 14 s to 20 s (both of those: 49 k-points, light settings) on 4 vCPUs (AMD EPYC), summing to 94 s.", "r²SCAN+U single point, 13 runs (spin-polarised): from 8 s (50 atoms, 25 k-points, light settings) to 44 s (50 atoms, 100 k-points) on 16 vCPUs (AMD EPYC), summing to 4.0 min.", "r²SCAN+U relaxation, 3 runs (spin-polarised): from 12 s (25 atoms, 49 k-points, 6 steps) to 3.1 min (50 atoms, 100 k-points, 5 steps) on 16 vCPUs, summing to 3.8 min.", "r²SCAN+U single point with band energies, 2 runs (50 atoms, 100 k-points, spin-polarised): 61 s (bands at 21 k-points) and 73 s (bands at 55 k-points) on 16 vCPUs (AMD EPYC).", "Together these used 2.8 vCPU-hours."]}}